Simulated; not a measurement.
{"material": "Pd(001) on ZrO₂(101) (tetragonal zirconia structure)", "family": "metal films on oxides and halides", "design": {"metal": "Pd(001)", "substrate": "t-ZrO2(101)"}, "interface": "Pd(001) on ZrO₂(101) (tetragonal zirconia structure)", "metal_structure": "fcc", "model": "A clean film on a clean face, at 0 K. It is strained to a common cell with at least six of its atoms to a layer, and never to a smaller one or a multiple of that, even where the two lattices match, so it usually meets the face at many different sites. The work of adhesion is the work to part them, or twice the metal's surface energy if that is less. The contact angle follows from it by the Young–Dupré equation.", "method": "r²SCAN+rVV10 with PAW at 450 eV, in the DFT code. The learned potential PET-MAD searched for the face's reconstruction and the film's placing, and DFT relaxed the lowest that it found, with the ceramic's lower half held and the film's outer layers rigid. There is no dipole correction. Each material's crystal and surface energy, and an insulator's band edges, were calculated once beforehand, and aren't among this design's timed runs.", "check_against_measurements": {"summary": "The work of adhesion was compared with published wetting, mostly read at second hand (Harding 1970, Ogino 1973, Li 1992, Gladkikh 2015, and others). Nearly all is of liquid drops, whose works were divided by 0.78, the median ratio of the liquids' measured tensions to the calculated surface energies. On 46 pairs, changes were 0.73 J/m² off, against 0.84 for predicting none, but changes of substrate alone were no better than predicting none, and Fe, Co and Ni on silica came out about 1 J/m² too low. So the least change is supported only for a change of metal. A single contact angle, fitted to all pairs, does better, at 0.60. Pairs that reacted in the laboratory were left out, though some are allowed here, such as Ti on MgO. The angle was not scored, and the height and the barrier are unchecked. Three pairs that were found later, on Y₂O₃ and BaTiO₃, were missed by 0.4 to 0.6 J/m², and leave those figures nearly as they are. Only 16 of the listed crystals were compared, so the rest are unchecked, as are films of Sb, Bi and compounds.", "properties": {"work of adhesion": {"bar": "missed, with an error in a change of 0.73 J/m² where at most 0.45 was allowed, and 73% of signs right where 80% were needed", "least_change_taken_as_resolved": "0.8 J/m²"}}, "failed": {"a work of adhesion's change between two substrates": "an error in a change of 0.68 J/m², against a bar of 0.45 and 0.60 for predicting no change"}}, "work_of_adhesion_J_per_m2": 1.36, "work_to_part_J_per_m2": 1.36, "work_to_part_before_sides_relax_J_per_m2": 1.53, "work_to_part_by_PET_MAD_J_per_m2": 0.89, "contact_angle_degrees": 110, "metal_surface_energy_J_per_m2": 2.1, "ceramic_surface_energy_mean_of_both_faces_J_per_m2": 1.48, "first_layer_above_highest_ceramic_atom_angstrom": 1.73, "first_layer_to_nearest_ceramic_atom": {"Pd–O": {"least_angstrom": 2.08, "mean_angstrom": 2.42}, "Pd–Zr": {"least_angstrom": 2.8, "mean_angstrom": 3.04}}, "area_angstrom2": 90.9, "film_principal_strains": [0.0518, -0.0494], "angle_as_laid_between_film_shortest_in_plane_bond_and_face_shortest_repeat_degrees": 23.7, "k_mesh": [4, 2, 1], "electron_barrier_with_HSE06_edges_eV": 2.24, "ceramic_HSE06_gap_on_its_mesh_eV": 5.71, "barrier_range_over_the_middle_atoms_eV": 0.34, "barrier_definition": "The bulk's HSE06 conduction edge, lined up on the electrostatic potential at the slab's middle atoms, less the slab's r²SCAN+rVV10 Fermi level. The range is the span of those atoms' line-ups. That span is between single sites of a thin, relaxed slab, and isn't the mean's error. In 101 test designs the innermost atoms alone moved the mean by at most about 0.25 eV.", "bulk_HSE06_and_r2SCAN_edges_seconds_on_16_CPUs": 43, "structure_relaxed_by_PET_MAD": {"cell_angstrom": [[-6.321, 0.0, 0.0], [0.0, -14.374, 0.0], [0.0, 0.0, 26.449]], "elements": ["O", "O", "O", "O", "O", "O", "O", "O", "Zr", "Zr", "Zr", "Zr", "Zr", "Zr", "Zr", "Zr", "O", "O", "O", "O", "O", "O", "O", "O", "O", "O", "O", "O", "O", "O", "O", "O", "Zr", "Zr", "Zr", "Zr", "Zr", "Zr", "Zr", "Zr", "O", "O", "O", "O", "O", "O", "O", "O", "O", "O", "O", "O", "O", "O", "O", "O", "Zr", "Zr", "Zr", "Zr", "Zr", "Zr", "Zr", "Zr", "O", "O", "O", "O", "O", "O", "O", "O", "Pd", "Pd", "Pd", "Pd", "Pd", "Pd", "Pd", "Pd", "Pd", "Pd", "Pd", "Pd", "Pd", "Pd", "Pd", "Pd", "Pd", "Pd", "Pd", "Pd", "Pd", "Pd", "Pd", "Pd", "Pd", "Pd", "Pd", "Pd", "Pd", "Pd", "Pd", "Pd", "Pd", "Pd", "Pd", "Pd", "Pd", "Pd", "Pd", "Pd", "Pd", "Pd", "Pd", "Pd", "Pd", "Pd", "Pd", "Pd"], "positions_angstrom": [[-1.021, -8.796, 5.5], [-1.021, -5.202, 5.5], [-1.021, -1.609, 5.5], [-1.021, -12.389, 5.5], [-4.515, -10.736, 5.751], [-4.515, -7.143, 5.751], [-4.515, -3.549, 5.751], [-4.515, -14.33, 5.751], [-5.489, -8.908, 6.36], [-5.489, -5.314, 6.36], [-5.489, -1.721, 6.36], [-5.489, -12.501, 6.36], [-2.247, -10.854, 6.455], [-2.247, -7.261, 6.455], [-2.247, -3.668, 6.455], [-2.247, -0.074, 6.455], [-3.082, -8.99, 7.049], [-3.082, -5.397, 7.049], [-3.082, -1.803, 7.049], [-3.082, -12.584, 7.049], [-0.366, -10.671, 7.276], [-0.366, -7.078, 7.276], [-0.366, -3.484, 7.276], [-0.366, -14.265, 7.276], [-5.256, -8.886, 8.438], [-5.256, -5.293, 8.438], [-5.256, -1.7, 8.438], [-5.256, -12.48, 8.438], [-2.499, -10.78, 8.737], [-2.499, -7.187, 8.737], [-2.499, -3.594, 8.737], [-2.499, 0.0, 8.737], [-3.353, -8.984, 9.327], [-3.353, -5.39, 9.327], [-3.353, -1.797, 9.327], [-3.353, -12.577, 9.327], [-0.192, -10.78, 9.327], [-0.192, -7.187, 9.327], [-0.192, -3.594, 9.327], [-0.192, 0.0, 9.327], [-1.078, -8.963, 9.942], [-1.068, -5.378, 9.962], [-1.061, -1.793, 9.955], [-1.043, -12.575, 9.954], [-4.633, -10.7, 10.203], [-4.62, -7.108, 10.197], [-4.606, -3.492, 10.204], [-4.644, -14.312, 10.239], [-3.215, -8.917, 11.398], [-3.208, -5.324, 11.392], [-3.161, -1.723, 11.462], [-3.18, -12.485, 11.405], [-0.477, -10.733, 11.667], [-0.417, -7.172, 11.658], [-0.387, -3.595, 11.652], [-0.537, -0.014, 11.761], [-1.323, -8.959, 12.26], [-1.29, -5.386, 12.282], [-1.263, -1.876, 12.308], [-1.302, -12.535, 12.354], [-4.438, -10.762, 12.266], [-4.463, -7.141, 12.251], [-4.398, -3.59, 12.264], [-4.501, -14.332, 12.3], [-5.357, -8.941, 12.91], [-5.338, -5.364, 12.926], [-5.348, -1.803, 12.899], [-5.405, -12.533, 12.778], [-2.566, -10.673, 13.191], [-2.536, -7.099, 13.099], [-2.473, -3.652, 13.153], [-2.718, -14.113, 13.331], [-7.223, -12.082, 15.127], [-4.653, -10.824, 15.212], [-8.246, -9.687, 15.012], [-6.137, -14.426, 15.111], [-9.901, -13.197, 15.123], [-7.724, -17.991, 15.003], [-5.1, -16.821, 14.984], [-8.664, -15.568, 14.958], [-6.812, -20.436, 15.047], [-4.116, -19.28, 15.111], [-5.72, -22.829, 14.968], [-9.412, -21.699, 15.077], [-9.079, -11.438, 17.076], [-6.467, -10.253, 17.083], [-3.807, -9.03, 17.059], [-8.029, -13.85, 17.075], [-5.376, -12.668, 17.074], [-9.619, -17.44, 16.99], [-6.994, -16.241, 17.034], [-4.326, -15.072, 17.056], [-8.577, -19.846, 17.046], [-5.964, -18.622, 16.996], [-7.497, -22.256, 17.001], [-4.914, -21.047, 17.032], [-7.247, -12.054, 19.003], [-4.613, -10.856, 19.003], [-8.301, -9.658, 19.003], [-6.194, -14.449, 19.003], [-9.881, -13.252, 19.003], [-7.774, -18.043, 19.003], [-5.14, -16.845, 19.003], [-8.828, -15.647, 19.003], [-6.72, -20.438, 19.003], [-4.087, -19.241, 19.003], [-5.667, -22.834, 19.003], [-9.354, -21.636, 19.003], [-9.091, -11.455, 20.949], [-6.457, -10.257, 20.949], [-3.823, -9.059, 20.949], [-8.037, -13.85, 20.949], [-5.404, -12.653, 20.949], [-9.618, -17.444, 20.949], [-6.984, -16.246, 20.949], [-4.35, -15.048, 20.949], [-8.564, -19.84, 20.949], [-5.93, -18.642, 20.949], [-7.511, -22.235, 20.949], [-4.877, -21.038, 20.949]]}, "structure_relaxed_by_DFT": {"cell_angstrom": [[-6.321, 0.0, 0.0], [0.0, -14.374, 0.0], [0.0, 0.0, 26.449]], "elements": ["O", "O", "O", "O", "O", "O", "O", "O", "Zr", "Zr", "Zr", "Zr", "Zr", "Zr", "Zr", "Zr", "O", "O", "O", "O", "O", "O", "O", "O", "O", "O", "O", "O", "O", "O", "O", "O", "Zr", "Zr", "Zr", "Zr", "Zr", "Zr", "Zr", "Zr", "O", "O", "O", "O", "O", "O", "O", "O", "O", "O", "O", "O", "O", "O", "O", "O", "Zr", "Zr", "Zr", "Zr", "Zr", "Zr", "Zr", "Zr", "O", "O", "O", "O", "O", "O", "O", "O", "Pd", "Pd", "Pd", "Pd", "Pd", "Pd", "Pd", "Pd", "Pd", "Pd", "Pd", "Pd", "Pd", "Pd", "Pd", "Pd", "Pd", "Pd", "Pd", "Pd", "Pd", "Pd", "Pd", "Pd", "Pd", "Pd", "Pd", "Pd", "Pd", "Pd", "Pd", "Pd", "Pd", "Pd", "Pd", "Pd", "Pd", "Pd", "Pd", "Pd", "Pd", "Pd", "Pd", "Pd", "Pd", "Pd", "Pd", "Pd"], "positions_angstrom": [[-1.021, -8.796, 5.5], [-1.021, -5.202, 5.5], [-1.021, -1.609, 5.5], [-1.021, -12.389, 5.5], [-4.515, -10.736, 5.751], [-4.515, -7.143, 5.751], [-4.515, -3.549, 5.751], [-4.515, -14.33, 5.751], [-5.489, -8.908, 6.36], [-5.489, -5.314, 6.36], [-5.489, -1.721, 6.36], [-5.489, -12.501, 6.36], [-2.247, -10.854, 6.455], [-2.247, -7.261, 6.455], [-2.247, -3.668, 6.455], [-2.247, -0.074, 6.455], [-3.082, -8.99, 7.049], [-3.082, -5.397, 7.049], [-3.082, -1.803, 7.049], [-3.082, -12.584, 7.049], [-0.366, -10.671, 7.276], [-0.366, -7.078, 7.276], [-0.366, -3.484, 7.276], [-0.366, -14.265, 7.276], [-5.256, -8.886, 8.438], [-5.256, -5.293, 8.438], [-5.256, -1.7, 8.438], [-5.256, -12.48, 8.438], [-2.499, -10.78, 8.737], [-2.499, -7.187, 8.737], [-2.499, -3.594, 8.737], [-2.499, 0.0, 8.737], [-3.353, -8.984, 9.327], [-3.353, -5.39, 9.327], [-3.353, -1.797, 9.327], [-3.353, -12.577, 9.327], [-0.192, -10.78, 9.327], [-0.192, -7.187, 9.327], [-0.192, -3.594, 9.327], [-0.192, 0.0, 9.327], [-1.081, -8.966, 9.919], [-1.075, -5.377, 9.93], [-1.067, -1.796, 9.933], [-1.053, -12.576, 9.923], [-4.623, -10.7, 10.193], [-4.617, -7.115, 10.189], [-4.6, -3.504, 10.201], [-4.639, -14.318, 10.225], [-3.2, -8.907, 11.393], [-3.2, -5.338, 11.386], [-3.159, -1.728, 11.453], [-3.177, -12.489, 11.391], [-0.482, -10.742, 11.634], [-0.431, -7.172, 11.625], [-0.398, -3.604, 11.625], [-0.546, -0.021, 11.724], [-1.303, -8.97, 12.244], [-1.286, -5.4, 12.285], [-1.256, -1.888, 12.284], [-1.303, -12.547, 12.349], [-4.429, -10.771, 12.254], [-4.441, -7.153, 12.239], [-4.389, -3.598, 12.262], [-4.502, -14.336, 12.282], [-5.365, -8.946, 12.847], [-5.341, -5.375, 12.885], [-5.357, -1.809, 12.853], [-5.409, -12.538, 12.726], [-2.551, -10.674, 13.149], [-2.523, -7.094, 13.088], [-2.467, -3.649, 13.121], [-2.715, -14.112, 13.293], [-7.202, -12.047, 15.067], [-4.675, -10.84, 15.144], [-8.286, -9.682, 14.981], [-6.14, -14.411, 15.058], [-9.891, -13.188, 15.079], [-7.713, -17.976, 14.971], [-5.11, -16.818, 14.964], [-8.655, -15.555, 14.916], [-6.785, -20.422, 15.005], [-4.129, -19.268, 15.056], [-5.74, -22.836, 14.932], [-9.437, -21.691, 15.066], [-9.09, -11.441, 17.011], [-6.476, -10.24, 17.025], [-3.823, -9.034, 17.001], [-8.019, -13.835, 17.006], [-5.38, -12.653, 17.02], [-9.617, -17.42, 16.926], [-7.002, -16.236, 16.984], [-4.328, -15.05, 16.99], [-8.575, -19.824, 16.969], [-5.952, -18.61, 16.95], [-7.516, -22.242, 16.948], [-4.926, -21.041, 16.985], [-7.252, -12.043, 18.919], [-4.618, -10.846, 18.919], [-8.305, -9.648, 18.919], [-6.198, -14.439, 18.919], [-9.885, -13.241, 18.919], [-7.778, -18.032, 18.919], [-5.145, -16.835, 18.919], [-8.832, -15.637, 18.919], [-6.725, -20.428, 18.919], [-4.091, -19.23, 18.919], [-5.671, -22.824, 18.919], [-9.359, -21.626, 18.919], [-9.095, -11.444, 20.865], [-6.462, -10.247, 20.865], [-3.828, -9.049, 20.865], [-8.042, -13.84, 20.865], [-5.408, -12.642, 20.865], [-9.622, -17.434, 20.865], [-6.988, -16.236, 20.865], [-4.354, -15.038, 20.865], [-8.568, -19.829, 20.865], [-5.935, -18.631, 20.865], [-7.515, -22.225, 20.865], [-4.881, -21.027, 20.865]]}, "run_times": ["search of a film's placings with PET-MAD (120 atoms): 96 s on 16 vCPUs (AMD EPYC).", "r²SCAN+rVV10 relaxation of a slab, 5 runs (48 to 120 atoms): 81 to 235 s each on 16 vCPUs (AMD EPYC, Intel Xeon).", "r²SCAN+rVV10 levels of a slab (120 atoms): 68 s on 16 vCPUs (AMD EPYC)."]}